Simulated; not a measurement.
{"formula": "Ge2SeS", "space_group": "P2_1/m", "property": "pair of antisites", "of": {"defect": "S and Se on each other's sites", "charge": 0}, "method": {"name": "r²SCAN+rVV10 supercell, relaxed in a fixed cell", "program": "dft", "known_error": "It wasn't checked against measurement; in seven tests a larger cell changed it by up to 0.34 eV, and may change it by more where the two atoms aren't neighbours or leave their sites."}, "notes": ["Two nearby atoms of unlike elements, from among S and Se, were exchanged in a supercell of 64 atoms that repeats every 11.7 Å, and all atoms were relaxed in the fixed cell.", "Only the neutral defect was calculated, though in a crystal with a gap a charged one may cost less.", "The remaining notes are on the crystal's structure and ground state.", "The gap in r²SCAN+rVV10 is typically 20 to 30% too narrow, by our tests."], "caution": "Some of these results are doubtful; see the notes after them.", "structure": {"cell": {"a": 4.499, "b": 3.708, "c": 10.725, "beta": 90.54}, "sites": [["Ge", "2e", 0.1103, 0.25, 0.3669], ["Ge", "2e", 0.3631, 0.25, 0.8847], ["Se", "2e", 0.5082, 0.25, 0.6536], ["S", "2e", 0.9856, 0.25, 0.1462]], "relaxed_in": "r²SCAN+rVV10", "starting_structure": "an ordered model of a disordered alloy, made by putting other elements into a structure from the Materials Project or the Crystallography Open Database and relaxing it with the learned potential PET-OMat"}, "values": {"energy_to_exchange_two_nearby_atoms_eV": -0.02}, "ground_state": {"method": "r²SCAN+rVV10", "program": "dft", "energy_above_hull_meV_per_atom": 30, "magnetic_order": "none"}, "notes_on_the_results": {"notes": ["The pair is S–Se (3.62 Å), whose exchange takes −0.02 eV. Since that is below zero, the crystal is lower with some atoms exchanged than in this order.", "The mean distance to the atoms that were nearest to each site goes from 2.44 to 2.56 Å with Se on S's site (3 Ge) and from 2.55 to 2.42 Å with S on Se's site (3 Ge).", "The crystal's gap in r²SCAN+rVV10 is 1.21 eV, and the swap leaves no level deep in it, and no free electrons or holes.", "A learned potential (PET-OMat) gave DFT its first guess, and found no other low minimum by pushing the atoms around this pair, leaving aside any in which it goes back. The relaxation kept any symmetry that the pair has, which may be all that stops its atoms from going back."]}, "run_times": {"this_property": ["The learned potential PET-OMat, relaxations of a supercell with an antisite pair (64 atoms, 1 defect position): 29 s on 16 vCPUs (AMD EPYC).", "r²SCAN+rVV10 relaxation in a fixed cell, 2 runs (64 atoms, 9 k-points): 58 s (4 steps) and 62 s (5 steps) on 16 vCPUs (AMD EPYC).", "r²SCAN+rVV10 single point, 3 runs (64 atoms): from 41 s (12 k-points) to 72 s (9 k-points, spin-polarised) on 16 vCPUs (AMD EPYC), summing to 3.1 min.", "r²SCAN+rVV10 single point, 2 runs (8 atoms): 9 s (72 k-points) and 11 s (96 k-points) on 4 vCPUs (AMD EPYC).", "Together these used 90 vCPU-minutes.", "Its runs, timed or not, include those on the perfect crystal."]}}